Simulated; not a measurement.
{"formula": "SrMn(PO4)2", "space_group": "C2/m", "property": "magnetic ground state among collinear orders", "method": {"name": "r²SCAN+U (U = 1.7 eV on Mn)", "program": "dft", "known_error": "On oxides and halides with a U in our tests, it told rightly whether a magnet has a net moment or is an antiferromagnet in 158 of 184, missed measured ordered moments by 0.3 μB on average, and gave an order to 10 of 11 that really have none."}, "notes": ["The moments are spins alone, and a site's is that within a sphere whose radius is about 0.4 of its atom's shortest bond.", "In our tests on oxides, the gap in r²SCAN with a U missed measured ones by 0.5 eV on average, and was about as often too wide as too narrow."], "caution": "Some of these results are doubtful; see the notes after them.", "structure": {"cell": {"a": 7.866, "b": 5.122, "c": 7.309, "beta": 94.15}, "sites": [["Sr", "2a", 0, 0, 0], ["Mn", "2c", 0, 0, 0.5], ["P", "4i", 0.3685, 0, 0.7063], ["O", "4i", 0.2337, 0, 0.5455], ["O", "4i", 0.3086, 0, 0.8977], ["O", "8j", 0.0171, 0.2535, 0.3115]], "relaxed_in": "r²SCAN+U (U = 1.7 eV on Mn)", "starting_structure": "a calculated one from the Open Quantum Materials Database"}, "values": {"magnetic_order": "antiferromagnetic", "kind_of_order_is_decided_in_this_method": true, "net_moment_μB_per_formula_unit": 0.0, "site_moments_μB": {"Mn": [2.54, -2.54]}, "list_of_orders": [{"order": "the ground state's order (spins opposed in half of the Mn–Mn pairs at 4.69 Å and all at 7.31 Å)", "energy_meV_per_magnetic_atom": -4.9}, {"order": "spins opposed in half of the Mn–Mn pairs at 4.69 Å and none at 7.31 Å", "energy_meV_per_magnetic_atom": -4.9}, {"order": "spins opposed in all of the Mn–Mn pairs at 4.69 Å and all at 7.31 Å", "energy_meV_per_magnetic_atom": -0.7}, {"order": "spins opposed in all of the Mn–Mn pairs at 4.69 Å and none at 7.31 Å", "energy_meV_per_magnetic_atom": -0.7}, {"order": "parallel spins", "energy_meV_per_magnetic_atom": 0}]}, "ground_state": {"method": "r²SCAN+U", "program": "dft", "energy_above_hull_meV_per_atom": 0}, "notes_on_the_results": {"notes": ["By their coarse meshes of k-points, the list's energies can be several meV off.", "Spins are opposed in half of the Mn–Mn pairs at 4.69 Å and in all at 5.12 Å. The spins form alternating (1 1 −1) layers, 3.8 Å apart.", "This is the lowest state found from seven collinear starts. The list's distances and energies, per Mn, are from rougher runs with fewer k-points, on the structure relaxed from parallel spins. With the full k-points, and relaxed only where that promised a gain, this state lies 5.0 meV per Mn below parallel spins. The list leaves out further states, from −0.1 up."]}}